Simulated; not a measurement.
{"material": "amorphous SiO₂/largely crystalline HfO₂ with an oxide layer of 50% Ag and 50% Ba", "family": "dipole layers between amorphous silica and largely crystalline hafnia", "design": {"dopant": "Ag", "codopant": "Ba", "share": 50}, "added_cations_1e14_per_cm2": {"Ag": 3.63, "Ba": 3.63}, "method": "Learned potentials made this structure. NEP89 quenched the two films, and PET-MAD relaxed them, and then, with every mass set to 25 u, melted the middle of the stack at 5000 K, held it at 3200 K for 4.5 ps, cooled it to 1400 K in 9 ps and then to 100 K, and relaxed it. r²SCAN at 500 eV (PAW, Γ point, dipole correction) then relaxed it for up to 12 steps, towards 0.12 eV/Å. Atoms tagged 0 stayed where the potentials put them, and those tagged 2 moved as one body. The undoped stacks' and crystalline oxides' values were calculated beforehand in the DFT code, with the same PAW files. A threshold shift is the vacuum step of a blank, which is the same stack with a layer of HfO₂, less this stack's.", "check_against_measurements": "This method missed its check: for six elements, differences between mean shifts were 0.32 V off, where 0.25 was allowed and predicting no change gives 0.44. That supports a large change's direction, and not its size. The other quantities are unchecked. No measured shift was compared for Ag. No measured shift was compared for Ba.", "limits": "There is no silicon channel, gate metal or fixed charge, and the layer was put at the interface by hand. The potentials have no explicit long-range electrostatics. PET-MAD's energies favour large dipoles more than r²SCAN's do, so it probably exaggerates differences between layers. The slab's free faces can set its gap. The melt's height is fixed by an assumed volume for each oxide, which the added thickness mostly repeats.", "note": "This is one small glass. Its step scatters from glass to glass by 0.6 to 1.2 V, depending on the layer, so only the mean of many is a prediction. A state's shares are as the DFT code divides it among the atoms, and another division would give other shares.", "zero_of_the_shifts": "The blank only adds HfO₂ to HfO₂, which should shift nothing, yet its vacuum step lies 0.26 ± 0.05 V from that of the stack with no layer, for an unknown cause. So the zero of these shifts is unsure by about that much, and those from the blank were mostly more negative than the measured ones.", "threshold_shift_of_all_cells_V": {"mean": -1.157, "standard_error": 0.089, "cells": 121, "mean_from_the_stack_with_no_layer": -0.899}, "r2SCAN": {"vacuum_step_hafnia_less_silica_eV": 0.377, "slab_gap_eV": 2.21, "highest_filled_state_shares": {"O": 0.57, "Si": 0.0, "Hf": 0.03, "Ba": 0.01, "Ag": 0.39}, "lowest_empty_state_shares": {"O": 0.54, "Si": 0.14, "Hf": 0.0, "Ba": 0.01, "Ag": 0.31}, "threshold_shift_V": -1.643, "largest_force_left_eV_per_angstrom": 0.09, "dopants": {"Ag": {"effective_coordination_number": 3.88, "oxygen_bond_angstrom": 2.354, "share_of_its_oxygens_on_Si": 0.76, "share_of_its_oxygens_on_Hf": 0.29}, "Ba": {"effective_coordination_number": 4.16, "oxygen_bond_angstrom": 2.618, "share_of_its_oxygens_on_Si": 0.5, "share_of_its_oxygens_on_Hf": 0.64}}, "Si_O_Si_bridges": 44, "oxygens_on_one_Si": 8, "O_O_bonds": 0}, "structure_from_the_learned_potentials": {"cell_angstrom": [10.5, 10.5, 29.0], "elements": "O O Si O O O O O O Si Si O Si Si Si O O O Si O O O Si O O O Si Si O O Si O O O Si O Si O O Si O O O O O Si O Si O Si Si O O Si Si Si O O O O O Si O O O O Si Si O O O O Hf O O Hf Hf O O Hf O O O Hf O O O O O O O O O Hf O O O Hf Hf O O Hf O Hf O O Hf O Hf O Hf O O O Hf O Hf Hf O O O O O Hf Hf O Hf Hf Hf Hf O O O O O O Hf O O O O Hf O O Ba Ag O Ba Ag Ag O O O O Ag Ba O Ba", "tags": "01111011100000101111101111100001011011100010001001100011011011101101010121122121111122211211222211222111122221212111122222112112111111221122222211111111111111", "positions_angstrom": [[4.499, 5.243, 8.013], [1.995, 2.828, 9.723], [5.443, 4.253, 11.631], [5.247, 5.039, 12.954], [4.342, 8.816, 12.23], [5.368, 9.921, 7.843], [6.56, 3.02, 11.666], [10.134, 10.294, 9.745], [9.828, 5.376, 10.859], [0.792, 3.009, 8.664], [7.914, 2.068, 6.389], [8.447, 5.785, 8.523], [2.76, 0.124, 5.649], [0.438, 2.083, 5.879], [9.198, 6.47, 9.858], [2.792, 8.955, 5.236], [0.435, 6.414, 13.161], [10.29, 7.592, 9.408], [0.38, 5.193, 12.164], [8.188, 8.97, 8.633], [6.554, 9.225, 13.928], [0.823, 3.657, 5.494], [4.526, 8.566, 10.65], [5.918, 1.221, 9.808], [8.521, 9.158, 16.003], [8.185, 1.113, 10.999], [0.705, 2.264, 12.986], [3.788, 9.513, 8.036], [1.086, 4.467, 7.945], [6.609, 2.054, 5.384], [2.963, 7.455, 6.066], [4.168, 6.991, 10.207], [4.731, 3.863, 5.759], [5.847, 0.589, 12.326], [5.182, 6.071, 9.261], [4.02, 1.155, 5.23], [2.542, 3.458, 11.12], [7.976, 7.243, 10.571], [6.076, 8.974, 10.403], [8.201, 5.135, 7.066], [9.337, 1.757, 5.636], [6.716, 5.608, 6.497], [0.085, 1.223, 11.875], [8.079, 3.522, 7.093], [2.84, 0.066, 7.268], [6.01, 0.874, 8.259], [6.175, 7.173, 8.618], [5.057, 2.26, 5.917], [9.622, 5.495, 6.295], [9.728, 1.135, 10.508], [6.622, 1.444, 11.242], [3.342, 8.028, 7.543], [1.396, 0.926, 5.189], [5.08, 5.308, 6.484], [7.092, 8.569, 15.382], [7.134, 8.151, 9.507], [7.493, 1.018, 7.58], [7.337, 6.998, 15.103], [1.805, 4.905, 11.35], [1.676, 6.366, 6.083], [5.984, 5.101, 10.28], [5.246, 9.882, 13.241], [9.966, 2.544, 9.596], [4.261, 6.503, 5.686], [3.568, 9.455, 9.673], [10.476, 3.741, 12.866], [0.707, 5.04, 6.433], [9.867, 9.1, 8.607], [0.707, 1.94, 7.461], [2.228, 2.534, 12.417], [5.08, 1.998, 7.53], [0.13, 9.193, 7.284], [9.051, 4.738, 22.272], [5.471, 10.24, 20.139], [9.11, 5.015, 20.07], [3.799, 2.151, 23.378], [7.299, 2.152, 23.38], [0.205, 10.29, 18.113], [5.548, 6.1, 23.753], [1.989, 8.976, 18.073], [0.136, 7.752, 17.926], [5.552, 7.509, 19.836], [9.066, 10.238, 20.139], [8.977, 8.962, 18.38], [0.295, 8.874, 21.996], [9.052, 3.296, 23.802], [3.799, 8.874, 21.993], [4.114, 3.579, 10.975], [0.435, 5.101, 18.157], [3.803, 6.152, 21.794], [9.2, 3.951, 16.283], [5.469, 5.008, 20.103], [7.293, 8.873, 21.995], [9.044, 9.986, 22.279], [7.297, 6.154, 21.794], [9.044, 0.852, 23.752], [2.048, 5.07, 20.214], [0.264, 6.502, 19.658], [5.547, 9.99, 22.282], [7.304, 3.624, 21.986], [2.048, 3.293, 23.796], [0.298, 1.096, 19.621], [3.797, 10.334, 18.065], [5.333, 3.83, 18.284], [7.259, 4.731, 18.251], [0.299, 6.154, 21.793], [5.552, 4.74, 22.271], [5.548, 0.855, 23.759], [0.296, 7.397, 23.382], [8.834, 2.195, 19.373], [3.798, 7.398, 23.382], [2.037, 10.277, 20.01], [9.043, 8.542, 23.807], [5.298, 3.572, 16.29], [9.278, 3.842, 18.242], [7.352, 7.65, 18.105], [7.29, 6.3, 19.638], [0.297, 2.151, 23.376], [2.047, 6.098, 23.749], [3.801, 3.622, 21.984], [2.047, 0.851, 23.749], [0.295, 0.903, 21.793], [3.784, 7.785, 18.019], [7.269, 0.972, 19.731], [7.294, 7.398, 23.383], [9.031, 7.565, 19.924], [2.027, 3.75, 18.724], [2.047, 9.985, 22.277], [5.52, 8.918, 18.305], [3.766, 6.49, 19.65], [1.988, 7.565, 19.748], [5.707, 2.208, 19.422], [2.025, 2.288, 20.117], [7.264, 10.244, 18.205], [3.805, 0.903, 21.795], [2.047, 8.541, 23.805], [3.749, 1.071, 19.66], [0.485, 2.556, 18.129], [7.295, 0.904, 21.796], [0.299, 3.623, 21.982], [5.544, 8.545, 23.811], [2.051, 4.737, 22.271], [9.048, 6.1, 23.751], [5.55, 3.298, 23.797], [9.747, 6.363, 15.609], [7.946, 3.701, 9.811], [1.921, 9.186, 16.105], [3.228, 1.328, 15.898], [9.778, 0.341, 15.46], [1.921, 6.772, 9.333], [4.05, 10.367, 14.146], [5.767, 8.795, 16.3], [3.672, 5.073, 18.15], [3.574, 2.541, 18.165], [7.298, 3.386, 15.808], [5.056, 5.993, 15.268], [0.799, 1.492, 14.378], [1.735, 9.191, 13.701]]}, "structure_after_r2SCAN": {"cell_angstrom": [10.5, 10.5, 29.0], "elements": "O O Si O O O O O O Si Si O Si Si Si O O O Si O O O Si O O O Si Si O O Si O O O Si O Si O O Si O O O O O Si O Si O Si Si O O Si Si Si O O O O O Si O O O O Si Si O O O O Hf O O Hf Hf O O Hf O O O Hf O O O O O O O O O Hf O O O Hf Hf O O Hf O Hf O O Hf O Hf O Hf O O O Hf O Hf Hf O O O O O Hf Hf O Hf Hf Hf Hf O O O O O O Hf O O O O Hf O O Ba Ag O Ba Ag Ag O O O O Ag Ba O Ba", "tags": "01111011100000101111101111100001011011100010001001100011011011101101010121122121111122211211222211222111122221212111122222112112111111221122222211111111111111", "positions_angstrom": [[4.499, 5.243, 8.013], [1.975, 2.801, 9.723], [5.381, 4.229, 11.635], [5.1, 4.998, 12.946], [4.231, 8.784, 12.184], [5.368, 9.921, 7.843], [6.531, 3.026, 11.684], [10.059, 10.329, 9.663], [9.89, 5.43, 10.746], [0.792, 3.009, 8.664], [7.914, 2.068, 6.389], [8.447, 5.785, 8.523], [2.76, 0.124, 5.649], [0.438, 2.083, 5.879], [9.212, 6.532, 9.795], [2.792, 8.955, 5.236], [0.414, 6.455, 13.06], [10.278, 7.658, 9.306], [0.388, 5.221, 12.087], [8.135, 8.972, 8.59], [6.291, 9.369, 13.896], [0.823, 3.657, 5.494], [4.484, 8.554, 10.631], [5.906, 1.246, 9.786], [7.94, 9.13, 16.016], [8.133, 1.117, 10.998], [0.611, 2.293, 12.917], [3.788, 9.513, 8.036], [1.086, 4.467, 7.945], [6.609, 2.054, 5.384], [2.963, 7.455, 6.066], [4.135, 6.985, 10.171], [4.731, 3.863, 5.759], [5.662, 0.628, 12.244], [5.173, 6.06, 9.27], [4.02, 1.155, 5.23], [2.532, 3.444, 11.112], [8.003, 7.281, 10.553], [6.039, 8.96, 10.393], [8.201, 5.135, 7.066], [9.337, 1.757, 5.636], [6.716, 5.608, 6.497], [0.063, 1.236, 11.784], [8.079, 3.522, 7.093], [2.84, 0.066, 7.268], [6.01, 0.874, 8.259], [6.175, 7.15, 8.626], [5.057, 2.26, 5.917], [9.622, 5.495, 6.295], [9.663, 1.157, 10.455], [6.561, 1.453, 11.242], [3.342, 8.028, 7.543], [1.396, 0.926, 5.189], [5.08, 5.308, 6.484], [6.566, 8.552, 15.322], [7.11, 8.157, 9.503], [7.493, 1.018, 7.58], [6.83, 7.009, 14.945], [1.833, 4.92, 11.305], [1.676, 6.366, 6.083], [5.95, 5.1, 10.307], [4.99, 9.957, 13.173], [9.928, 2.567, 9.553], [4.261, 6.503, 5.686], [3.541, 9.46, 9.655], [10.406, 3.774, 12.717], [0.707, 5.04, 6.433], [9.806, 9.152, 8.518], [0.707, 1.94, 7.461], [2.165, 2.564, 12.418], [5.08, 1.998, 7.53], [0.026, 9.274, 7.175], [8.2, 4.776, 22.038], [4.633, 10.264, 19.9], [8.281, 5.038, 19.814], [2.948, 2.189, 23.143], [6.448, 2.19, 23.145], [-0.602, 10.344, 17.897], [4.697, 6.138, 23.518], [1.213, 9.005, 17.901], [-0.634, 7.806, 17.765], [4.723, 7.541, 19.61], [8.229, 10.295, 19.906], [8.175, 8.994, 18.176], [-0.556, 8.913, 21.762], [8.201, 3.334, 23.567], [2.948, 8.912, 21.759], [4.102, 3.514, 10.924], [-0.384, 5.16, 17.904], [2.952, 6.19, 21.56], [8.443, 4.089, 16.015], [4.63, 5.037, 19.877], [6.442, 8.911, 21.76], [8.193, 10.025, 22.045], [6.446, 6.192, 21.56], [8.194, 0.89, 23.518], [1.208, 5.107, 19.97], [-0.547, 6.53, 19.446], [4.696, 10.028, 22.048], [6.453, 3.662, 21.752], [1.197, 3.332, 23.561], [-0.557, 1.162, 19.391], [3.014, 10.367, 17.818], [4.517, 3.862, 18.111], [6.413, 4.786, 18.001], [-0.552, 6.193, 21.558], [4.701, 4.778, 22.036], [4.697, 0.893, 23.524], [-0.555, 7.435, 23.148], [7.973, 2.233, 19.077], [2.947, 7.436, 23.148], [1.212, 10.313, 19.754], [8.192, 8.58, 23.572], [4.56, 3.539, 16.111], [8.446, 3.9, 17.97], [6.533, 7.679, 17.911], [6.478, 6.33, 19.421], [-0.554, 2.189, 23.142], [1.196, 6.136, 23.514], [2.95, 3.66, 21.75], [1.196, 0.89, 23.515], [-0.556, 0.941, 21.559], [2.983, 7.812, 17.768], [6.44, 1.003, 19.501], [6.443, 7.436, 23.149], [8.213, 7.583, 19.714], [1.192, 3.778, 18.489], [1.196, 10.024, 22.043], [4.726, 8.937, 18.086], [2.946, 6.516, 19.417], [1.196, 7.608, 19.534], [4.879, 2.238, 19.224], [1.172, 2.324, 19.88], [6.42, 10.283, 17.967], [2.954, 0.941, 21.561], [1.196, 8.579, 23.571], [2.92, 1.092, 19.432], [-0.365, 2.611, 17.898], [6.444, 0.942, 21.562], [-0.552, 3.662, 21.748], [4.693, 8.583, 23.577], [1.2, 4.776, 22.036], [8.197, 6.138, 23.516], [4.699, 3.336, 23.563], [9.282, 6.462, 15.461], [8.041, 3.824, 10.075], [1.098, 9.13, 15.892], [2.931, 1.497, 15.678], [9.606, 0.275, 15.565], [1.89, 6.758, 9.381], [3.709, 10.452, 13.938], [5.106, 8.72, 16.053], [2.858, 5.106, 17.905], [2.763, 2.581, 17.975], [6.57, 3.402, 15.511], [4.547, 6.052, 15.219], [0.594, 1.564, 14.313], [1.432, 9.194, 13.557]]}, "run_times": ["melt and quench of 2 cells with the learned potential PET-MAD, 64 runs (158 atoms): 1,926 to 5,491 s each on 4 vCPUs (AMD EPYC, Intel Xeon).", "r²SCAN relaxation, 122 runs (158 atoms): 113 to 1,238 s each on 16 vCPUs (AMD EPYC, Intel Xeon).", "HSE06 single point, 3 runs (158 atoms): 436 to 869 s each on 16 vCPUs (AMD EPYC, Intel Xeon)."]}